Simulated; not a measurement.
{"formula": "Li5MnO4", "space_group": "P-1", "property": "altermagnetism and spin splitting", "method": {"name": "r²SCAN+U (U = 1.7 eV on Mn)", "program": "dft", "known_error": "Its classing of a given order agreed with a second analysis for all 137 antiferromagnets in our tests, so it is as sure as the calculated order and structure."}, "notes": ["The remaining notes are on the crystal's structure and ground state.", "In our tests on oxides, the gap in r²SCAN with a U missed measured ones by 0.5 eV on average, and was about as often too wide as too narrow.", "r²SCAN+U can choose the wrong magnetic order, or give one to a crystal that really has none."], "values": {"is_altermagnet": false, "largest_spin_moment_within_a_sphere_μB": 3.32}, "structure": {"cell": {"a": 3.26, "b": 5.099, "c": 5.218, "alpha": 85.23, "beta": 82.85, "gamma": 83.74}, "sites": [["Li", "1a", 0, 0, 0], ["Li", "2i", 0.0091, 0.6247, 0.671], ["Li", "2i", 0.4816, 0.6562, 0.1549], ["Mn", "1f", 0.5, 0, 0.5], ["O", "2i", 0.0627, 0.2335, 0.6731], ["O", "2i", 0.4657, 0.7498, 0.8006]], "relaxed_in": "r²SCAN+U (U = 1.7 eV on Mn)", "starting_structure": "a guess, made by putting other elements into another crystal's structure, and relaxing or resizing it with learned potentials"}, "ground_state": {"method": "r²SCAN+U", "program": "dft", "energy_above_hull_meV_per_atom": 14, "magnetic_order": "antiferromagnetic"}, "notes_on_the_results": {"notes": ["In the calculated order, spins are opposed in all of the Mn–Mn pairs at 3.26 Å. The real crystal's pattern can be another.", "It isn't an altermagnet, since a translation takes one spin's atoms to the other's, which makes the two spins' bands the same at every k-point. None of the orders that were searched is one."]}}